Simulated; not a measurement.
{"formula": "BeZnGe2As4", "space_group": "I-42m", "property": "electric field gradients and quadrupole couplings", "method": {"name": "r²SCAN", "program": "dft", "known_error": "In our tests on 74 crystals, 83 quadrupole couplings of various elements lay typically 10% from the measured ones, and within 25% four times in five, though small ones can be far off."}, "notes": ["The gradients are for atoms at rest. Vzz is the tensor's principal value of largest size. A coupling is the size of eQVzz/h, for the isotope's tabulated quadrupole moment Q (Stone, IAEA, INDC(NDS)-0833, 2021)."], "caution": "The crystal's structure or ground state is in some doubt; see the notes after the results.", "values": {"sites": {"Be": {"Vzz_1e21_V_per_m2": -0.017, "asymmetry": 0.0, "isotope": "9Be", "quadrupole_coupling_size_MHz": 0.022, "highest_NQR_line_MHz": 0.011}, "Zn": {"Vzz_1e21_V_per_m2": 0.78, "asymmetry": 0.0, "isotope": "67Zn", "quadrupole_coupling_size_MHz": 2.3, "highest_NQR_line_MHz": 0.689}, "Ge": {"Vzz_1e21_V_per_m2": -0.44, "asymmetry": 0.0, "isotope": "73Ge", "quadrupole_coupling_size_MHz": 2.07, "highest_NQR_line_MHz": 0.346}, "As": {"Vzz_1e21_V_per_m2": -21.7, "asymmetry": 0.63, "Vzz_axis": "at right angles to c", "isotope": "75As", "quadrupole_coupling_size_MHz": 164, "highest_NQR_line_MHz": 87.0}}}, "structure": {"cell": {"a": 5.536, "c": 10.987}, "sites": [["Be", "2a", 0, 0, 0], ["Zn", "2b", 0, 0, 0.5], ["Ge", "4d", 0, 0.5, 0.25], ["As", "8i", 0.2367, 0.2367, 0.1157]], "relaxed_in": "r²SCAN", "starting_structure": "a calculated one from the Alexandria database"}, "ground_state": {"method": "r²SCAN", "program": "dft", "energy_above_hull_meV_per_atom": 15, "magnetic_order": "none"}, "notes_on_the_results": {"notes": ["By Löwdin's projections, As's p orbital along the axis of Vzz holds 1.48 electrons, and the two across it 1.11 each on average. These counts move charge from anions to cations, so they compare only between sites with like neighbours, and to about 0.03 electron. In our tests such counts followed large changes of a gradient, but not always those of about 10%.", "The remaining notes are on the crystal's structure and ground state.", "In r²SCAN, a gap as narrow as this crystal's is often half the real one, or less."]}, "run_times": {"this_property": ["r²SCAN single point with electric field gradients (8 atoms, 15×15×15 k-mesh): 20 s on 16 vCPUs (AMD EPYC).", "r²SCAN single point with electric field gradients (8 atoms, 1,024 k-points): 32 s on 4 vCPUs (AMD EPYC).", "r²SCAN single point (8 atoms, 600 k-points): 29 s on 4 vCPUs (AMD EPYC).", "Together these used 9.4 vCPU-minutes."]}}